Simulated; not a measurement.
{"formula": "RbFePaO5", "space_group": "C2/c", "property": "electric field gradients and quadrupole couplings", "method": {"name": "r²SCAN+U (U = 2.5 eV on Fe)", "program": "dft", "known_error": "In our tests on 74 crystals, none a known magnet or with a U, 83 quadrupole couplings lay typically 10% from the measured ones, but small ones can be far off, and in four salts with nearly degenerate d orbitals Fe's Mössbauer splittings were mostly 1.6 to 3 times too large."}, "notes": ["The gradients are for atoms at rest. Vzz is the tensor's principal value of largest size. A coupling is the size of eQVzz/h, for the isotope's tabulated quadrupole moment Q (Stone, IAEA, INDC(NDS)-0833, 2021). A site's number counts its element's sites in the structure's order.", "Spin–orbit coupling is left out, which can move the gradients at and beside Pa. In our tests it moved some heavy elements' by next to nothing, and Bi's in Bi₂Se₃ by over half.", "The gradients are those of the magnetic state, whose order, uneven filling of the orbitals or slight distortion can give a site a gradient or an asymmetry that the structure's symmetry forbids. Where it makes a site's atoms differ, the largest is given. An NQR line leaves out the hyperfine field of that order, which would split it.", "The remaining notes are on the crystal's structure and ground state.", "Few compounds of Pa have been made, so a missing competing phase is likelier than usual.", "The ground state's band edges weren't searched for again with spin–orbit coupling, so its gap with that may be too wide. The ground state's two gaps alone don't show whether spin–orbit coupling has inverted the bands.", "In our tests on oxides, the gap in r²SCAN with a U missed measured ones by 0.5 eV on average, and was about as often too wide as too narrow.", "With spin–orbit coupling a gap in r²SCAN+U is usually too narrow, unless the bands are inverted, so it needn't be nearer the real one than the gap without.", "r²SCAN+U can choose the wrong magnetic order, or give one to a crystal that really has none."], "caution": "Some of these results are doubtful; see the notes after them.", "structure": {"cell": {"a": 7.957, "b": 10.155, "c": 7.962, "beta": 121.21}, "sites": [["Rb", "4e", 0, 0.3362, 0.25], ["Fe", "4e", 0, 0.6924, 0.25], ["Pa", "4a", 0, 0, 0], ["O", "4e", 0, 0.0713, 0.25], ["O", "8f", 0.0894, 0.1958, 0.6364], ["O", "8f", 0.1998, 0.4231, 0.8674]], "relaxed_in": "r²SCAN+U (U = 2.5 eV on Fe)", "starting_structure": "a calculated one from the Alexandria database"}, "values": {"sites": {"Rb": {"Vzz_1e21_V_per_m2": -7.79, "asymmetry": 0.99, "isotope": "87Rb", "quadrupole_coupling_size_MHz": 25.1, "highest_NQR_line_MHz": 14.5}, "Fe": {"Vzz_1e21_V_per_m2": 3.56, "asymmetry": 0.11}, "Pa": {"Vzz_1e21_V_per_m2": null}, "O1": {"Vzz_1e21_V_per_m2": 0.99, "asymmetry": 0.87, "isotope": "17O", "quadrupole_coupling_size_MHz": 0.615, "highest_NQR_line_MHz": 0.166}, "O2": {"Vzz_1e21_V_per_m2": 7.01, "asymmetry": 0.26, "isotope": "17O", "quadrupole_coupling_size_MHz": 4.34, "highest_NQR_line_MHz": 1.29}, "O3": {"Vzz_1e21_V_per_m2": 7.5, "asymmetry": 0.32, "isotope": "17O", "quadrupole_coupling_size_MHz": 4.64, "highest_NQR_line_MHz": 1.37}}}, "ground_state": {"method": "r²SCAN+U", "program": "dft", "energy_above_hull_meV_per_atom": 162, "magnetic_order": "antiferromagnetic"}, "notes_on_the_results": {"notes": ["In 10²¹ V/m², Vzz comes out as +41.3 (asymmetry 0.29) at Pa. That isn't given as a value, since the f shell may be partly filled, and this calculation can't be relied on for which of its orbitals are filled.", "Where the asymmetry is near 1, Vzz's sign and axis say little.", "The remaining notes are on the crystal's structure and ground state.", "The electrons with a U may settle in several states, and this is the lowest that a search found in this cell."]}, "run_times": {"this_property": ["r²SCAN+U single point with electric field gradients (32 atoms, 72 k-points, spin-polarised): 72 s on 16 vCPUs (Intel Xeon)."]}}